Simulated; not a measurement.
{"formula": "CsAcMnS4", "space_group": "P2_1/m", "property": "band gap", "method": {"name": "HSE06, without phonons or spin–orbit coupling, but for the values that name the coupling", "program": "dft", "known_error": "In our tests on 44 magnetic insulators of 3d metals, HSE06 missed the measured gap, mostly an edge of absorption, by 0.7 eV on average, and was usually too wide."}, "notes": ["Whether the gap is direct is judged in the zone of the magnetic cell, which is twice as large as the crystal's primitive cell and folds its bands.", "HSE06 can hold up moments and open a false gap in a compound that is really a metal, as many with one d electron or a mixed valence are.", "That is with the moments along c, and is only an estimate, since a magnet's band edges may be other states in the two methods.", "The remaining notes are on the crystal's structure and ground state.", "r²SCAN+rVV10 can choose the wrong magnetic order, or give one to a crystal that really has none."], "values": {"band_gap_eV": 1.31, "gap_type": "indirect, but nearly direct", "least_direct_gap_eV": 1.34, "band_gap_with_spin_orbit_eV": 1.31}, "structure": {"cell": {"a": 7, "b": 6.493, "c": 9.385, "beta": 107.18}, "sites": [["Cs", "2e", 0.2171, 0.25, 0.4355], ["Mn", "2e", 0.7008, 0.25, 0.8102], ["Ac", "2e", 0.2586, 0.25, 0.9541], ["S", "2e", 0.8775, 0.25, 0.0455], ["S", "2e", 0.9154, 0.25, 0.6834], ["S", "4f", 0.4852, 0.0007, 0.7814]], "relaxed_in": "r²SCAN+rVV10", "starting_structure": "a calculated one from the Alexandria database"}, "ground_state": {"method": "r²SCAN+rVV10", "program": "dft", "energy_above_hull_meV_per_atom": 96, "band_gap_eV": 0.53, "band_gap_with_spin_orbit_eV": 0.53, "magnetic_order": "antiferromagnetic"}, "notes_on_the_results": {"notes": ["Spin–orbit coupling doesn't change the gap in r²SCAN+rVV10 on this structure, and so is taken not to change HSE06's."]}, "run_times": {"this_property": ["HSE06 single point with band energies (28 atoms, 6 k-points, bands at 3 k-points, spin-polarised): 86 s on 32 vCPUs (Intel Xeon)."]}}